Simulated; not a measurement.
{"formula": "SrY2PtO6", "space_group": "P2_1/c", "property": "refractive index and optical absorption", "method": {"name": "r²SCAN by independent particles, moved to HSE06's gap, without excitons, local fields, phonons or spin–orbit coupling", "program": "dft", "known_error": "In our tests on 54 crystals with direct gaps over 1.2 eV, it missed the refractive index measured below the gap by 3% on average, while Abbe numbers were about a quarter too high, and absorption near the edge was often only half the measured."}, "notes": ["If p, d or f levels of Pt form a band edge, spin–orbit coupling mixes them, which can brighten a weak or forbidden transition, though not one that parity forbids, and can shrink the spread between polarisations.", "If this gap lies between the filled and the empty d levels of Pt, excitations within that shell can absorb light far below it.", "The onsets share the error of HSE06's gap. We have no test on such crystals, and in our tests on nine compounds of Pd, Pt or Ir without moments, none an oxide, fluoride or chloride, HSE06 missed the measured gap by 0.3 eV on average, either way.", "Coordinates of k are in the reciprocal axes of the conventional cell.", "The remaining notes are on the crystal's structure and ground state.", "In our tests on compounds of Rh, Ir, Pd, Pt or Au with oxygen or a halogen, the gap in r²SCAN was typically 30 to 50% narrower than HSE06's, which may itself be too wide.", "With spin–orbit coupling a gap in r²SCAN is usually too narrow, so it needn't be nearer the real one than the gap without."], "caution": "Some of these results are doubtful; see the notes after them.", "structure": {"cell": {"a": 5.551, "b": 6.01, "c": 9.994, "beta": 124.19}, "sites": [["Sr", "2a", 0, 0, 0], ["Y", "4e", 0.2284, 0.0373, 0.7188], ["Pt", "2d", 0.5, 0, 0.5], ["O", "4e", 0.1468, 0.1233, 0.2887], ["O", "4e", 0.2076, 0.6568, 0.0233], ["O", "4e", 0.457, 0.2382, 0.1195]], "relaxed_in": "r²SCAN", "starting_structure": "a guess, made by putting other elements into a known structure and scaling its cell"}, "values": {"refractive_index_at_long_wavelengths": 2.07, "electronic_permittivity": 4.3, "refractive_index_at_589_nm": 2.13, "refractive_index_at_589_nm_by_polarisation": {"perpendicular to the ab plane": 2.11, "along a": 2.13, "along b": 2.14}, "birefringence_at_long_wavelengths": 0.028, "birefringence_at_589_nm": 0.026, "abbe_number": 29, "onset_of_direct_absorption_at_1_per_μm_eV": 4.03, "onset_above_band_gap_eV": 0.21, "onset_of_direct_absorption_at_10_per_μm_eV": 4.3, "direct_absorption_at_589_nm_per_μm": 0, "efficiency_of_an_ideal_solar_cell_0.5_μm_thick_by_direct_absorption_percent": 0.0}, "ground_state": {"method": "r²SCAN", "program": "dft", "energy_above_hull_meV_per_atom": 126, "magnetic_order": "none"}, "notes_on_the_results": {"notes": ["Every transition is moved up by 1.33 eV, which makes the least direct gap 4.02 eV, as in HSE06. The band gap in HSE06 is 3.82 eV, and without phonons nothing is absorbed between the two.", "The transition across r²SCAN's least direct gap, at a point near k = (0.43, 0.43, −0.89), is forbidden or nearly so: its Kane energy 2|p|²/m is under 0.01 eV. The first transition at that point whose mean Kane energy is 1 eV or more lies 2.06 eV higher.", "Some polarisation reaches 1 per μm at 4.02 eV, and at 4.16 eV all of them do, a spread of 0.14 eV. The first polarisation lies along b and the last perpendicular to the bc plane, 90° apart.", "Up to 11 eV, the mean ε₂, smoothed, has peaks of 1.1 at 4.4 eV, 5.4 at 6.4 eV and 5.9 at 8.1 eV.", "Spin–orbit coupling, which is left out, narrows the least direct gap by 0.10 eV, and may move the onsets by as much.", "The remaining notes are on the crystal's structure and ground state.", "The crystal's relaxation moved far from the starting structure."]}, "run_times": {"this_property": ["HSE06 single point with band energies (20 atoms, 36 k-points, bands at 8 k-points): 54 s on 16 vCPUs (AMD EPYC).", "r²SCAN single point with independent-particle optics, 2 runs (20 atoms, 75 k-points): 31 s (1 k-point for the optics, 72 empty bands) and 8.8 min (100 empty bands) on 4 vCPUs (AMD EPYC).", "Together these used 52 vCPU-minutes."]}}